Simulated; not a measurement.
{"formula": "Ba2CoWO6", "space_group": "Fm-3m", "property": "the electronic and static permittivities, Born charges and optical vibrations at Γ", "method": {"name": "the dielectric response, starting from the crystal as relaxed in r²SCAN0", "program": "our DFT code", "run_in": "PBEsol+U", "as_run": ["Perturbation theory here doesn't take r²SCAN0 with spin, so the crystal was relaxed again in PBEsol+U, with a U of 3.32 eV on Co and 6.2 eV on W. Its cell is then 0.3% smaller, and its gap on the k-mesh is 1.77 eV."], "in_general": "Perturbation theory gives the electronic permittivity and Born charges, without dispersion corrections. Where it can't take the ground state's functional, the crystal is relaxed in another. Harmonic vibrations give the ions' part. Against measurements, r²SCAN's electronic permittivity was typically 5% off (HSE06's 2%), at worst 31% high or 66% low, and the top frequency 3%. Across 120 crystals, r²SCAN's static permittivity was typically 4% off below 20, and 21% above. Our DFT code gives the electrons' response and force constants. A repeat uses VASP. Our own scripts take slopes where VASP gives only forces or Berry phases, impose symmetry and sum rules, find the modes, and apply Gonze and Lee's formulas.", "caveats": ["In our tests on other crystals, without a U, PBEsol's electronic permittivity was typically 10% above measurement, and more at narrow gaps."]}, "notes": ["Our DFT code calculated the response to a field and the vibrations at Γ by perturbation theory in PBEsol+U, for the relaxed crystal, in its magnetic order and averaged over that order's domains."], "values": {"electronic_permittivity": 5.25, "static_permittivity": 24.4, "refractive_index": 2.291, "birefringence": 0, "lowest_optical_vibration_at_Γ_in_cm⁻¹": 112, "highest_vibration_at_Γ_without_the_longitudinal_shift_in_cm⁻¹": 807, "highest_vibration_at_Γ_with_the_longitudinal_shift_in_cm⁻¹": 807}, "structure": {"cell": {"a": 8.08}, "sites": [["Ba", "8c", 0.25, 0.25, 0.25], ["Co", "4a", 0, 0, 0], ["W", "4b", 0.5, 0.5, 0.5], ["O", "24e", 0.2634, 0, 0]], "relaxed_in": "r²SCAN0", "starting_structure": "a measured one from the Crystallography Open Database"}, "notes_on_the_results": {"notes": ["Perturbation theory here doesn't take r²SCAN0 with spin, so the crystal was relaxed again in PBEsol+U, with a U of 3.32 eV on Co and 6.2 eV on W. Its cell is then 0.3% smaller, and its gap on the k-mesh is 1.77 eV. In our tests on other crystals, without a U, PBEsol's electronic permittivity was typically 10% above measurement, and more at narrow gaps.", "Electronic permittivity ε∞, with the ions held: 5.25. Well below the gap and above the vibrations, the mean gives a refractive index of 2.291.", "Born charges in e, as means over directions: Ba +2.88, Co +2.81, W +7.39, O −2.66 (principal values −4.25, −1.86 and −1.86).", "Static permittivity, with the ions free and the cell held: 24.4. Of the 19.1 that the ions add to the mean, 6.09 comes from the vibration at 126 cm⁻¹ (kinetic energy 55% Ba, 23% W and 15% O), 6.01 from that at 297 cm⁻¹ (59% O and 39% W) and 5.44 from that at 207 cm⁻¹ (81% Co and 14% O). The polar vibrations' mean frequency, weighted by what each adds and taken over inverse squares, is 181 cm⁻¹.", "Optical vibrations at Γ, without the longitudinal shift, in cm⁻¹: 112 (×3), 115 (×3), 126* (×3), 207* (×3), 252 (×3), 297* (×3), 411 (×3), 556 (×2), 574* (×3), 807. Those marked * are infrared-active. The lowest one's kinetic energy is 100% O, and the highest one's 100% O. With the field that a long polar wave brings, the polar vibrations reach 700 cm⁻¹ at most, so the highest frequency is still the 807 of one that isn't polar."]}, "run_times": {"this_calculation": ["Our DFT code, PBEsol+U single point, 4 runs (10 atoms, spin-polarised): from 6 s (50 k-points, light settings) to 15 s (4×4×4 k-mesh) on 4 vCPUs (AMD EPYC), summing to 37 s.", "Our DFT code, PBEsol+U search for the lowest filling of the orbitals, 2 runs (10 atoms, 25 k-points, spin-polarised, light settings): 3 to 49 s each on 4 vCPUs (AMD EPYC).", "Our DFT code, PBEsol+U relaxation (10 atoms, 4×4×4 k-mesh, spin-polarised, 8 steps): 43 s on 4 vCPUs (AMD EPYC).", "Our DFT code, PBEsol+U relaxation (10 atoms, 7×7×7 k-mesh, spin-polarised, 2 steps): 7 s on 16 vCPUs (AMD EPYC).", "Our DFT code, PBEsol+U single point with band energies, 2 runs (10 atoms, 7×7×7 k-mesh, spin-polarised): 23 s (bands at 63 k-points) and 24 s (bands at 42 k-points) on 4 vCPUs (AMD EPYC).", "Our DFT code, PBEsol+U DFPT Γ-point phonons, permittivity and Born charges with their ground state (10 atoms, 5×5×5 k-mesh, 6×6×6 k-mesh for the field's response in a reduced basis, spin-polarised): 3.0 min on 16 vCPUs (AMD EPYC).", "Together these used 62 vCPU-minutes."]}}